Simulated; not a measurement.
{"formula": "W11MoO36", "space_group": "Pmmm", "property": "infrared spectrum", "method": {"name": "r²SCAN, from the harmonic vibrations at Γ and the Born charges", "program": "dft", "known_error": "In our tests of r²SCAN on 200 measured infrared and Raman lines of 41 crystals, half of the frequencies were within 1.6% and nine in ten within 7%, soft ones worst, but no intensity was compared with a measurement."}, "notes": ["By symmetry, the optical modes are 22Ag + 8B1g + 14B2g + 22B3g, seen in Raman spectra alone; 25B1u + 25B2u + 17B3u, seen in infrared spectra alone; and 8Au, seen in neither.", "Only a few kinds of bond are examined in naming a mode's motion, so it may also stretch others.", "The lines are at their harmonic, transverse frequencies, and a negative one is imaginary. Stability away from Γ wasn't calculated. Intensities are areas, averaged over directions and for a mole of the formula as it's written. A relative one has the largest as 100, and is null where symmetry forbids the line. Brackets give the direction of the field that is absorbed. Only the main shares of the kinetic energy are given.", "The values leave out spin–orbit coupling."], "values": {"infrared_active_lines": 67, "strongest_line_cm-1": null, "as_calculated_for_the_unstable_structure": {"strongest_line_cm-1": null, "its_intensity_km_per_mol": null, "total_intensity_km_per_mol": 218967, "highest_polar_longitudinal_frequency_cm-1": 987, "lines": [{"frequency_cm-1": -404, "symmetry": "B3u (∥ a)", "relative_intensity": 43, "raman_active": false, "kinetic_energy": "O 57%, Mo 41%", "motion": "stretches Mo–O"}, {"frequency_cm-1": -303, "symmetry": "B3u (∥ a)", "relative_intensity": 73, "raman_active": false, "kinetic_energy": "O 77%, W 22%", "motion": "stretches W–O"}, {"frequency_cm-1": -288, "symmetry": "B2g", "relative_intensity": null, "raman_active": true, "kinetic_energy": "O 75%, W 25%", "motion": "stretches W–O"}, {"frequency_cm-1": -266, "symmetry": "B1u (∥ c)", "relative_intensity": 100, "raman_active": false, "kinetic_energy": "O 73%, W 23%", "motion": "stretches W–O"}, {"frequency_cm-1": -259, "symmetry": "B2g", "relative_intensity": null, "raman_active": true, "kinetic_energy": "O 67%, W 33%", "motion": "stretches W–O"}, {"frequency_cm-1": -259, "symmetry": "B3u (∥ a)", "relative_intensity": 8, "raman_active": false, "kinetic_energy": "O 59%, W 29%", "motion": "stretches W–O"}, {"frequency_cm-1": -256, "symmetry": "B2u (∥ b)", "relative_intensity": 93, "raman_active": false, "kinetic_energy": "O 73%, W 26%", "motion": "stretches W–O"}, {"frequency_cm-1": -232, "symmetry": "B3g", "relative_intensity": null, "raman_active": true, "kinetic_energy": "O 68%, W 32%", "motion": "stretches W–O"}, {"frequency_cm-1": -232, "symmetry": "B2u (∥ b)", "relative_intensity": 0, "raman_active": false, "kinetic_energy": "O 69%, W 31%", "motion": "stretches W–O"}, {"frequency_cm-1": -228, "symmetry": "B3g", "relative_intensity": null, "raman_active": true, "kinetic_energy": "O 67%, W 33%", "motion": "stretches W–O"}, {"frequency_cm-1": -197, "symmetry": "B2u (∥ b)", "relative_intensity": 1, "raman_active": false, "kinetic_energy": "W 48%, O 46%"}, {"frequency_cm-1": -181, "symmetry": "B3u (∥ a)", "relative_intensity": 0, "raman_active": false, "kinetic_energy": "W 75%, O 25%", "motion": "stretches W–O"}, {"frequency_cm-1": -175, "symmetry": "B2g", "relative_intensity": null, "raman_active": true, "kinetic_energy": "W 78%, O 22%"}, {"frequency_cm-1": -171, "symmetry": "B3u (∥ a)", "relative_intensity": 0, "raman_active": false, "kinetic_energy": "W 79%, O 21%"}, {"frequency_cm-1": -169, "symmetry": "Au", "relative_intensity": null, "raman_active": false, "kinetic_energy": "W 80%, O 20%"}, {"frequency_cm-1": -161, "symmetry": "Au", "relative_intensity": null, "raman_active": false, "kinetic_energy": "W 87%"}, {"frequency_cm-1": -161, "symmetry": "B1g", "relative_intensity": null, "raman_active": true, "kinetic_energy": "W 87%"}, {"frequency_cm-1": -155, "symmetry": "B1g", "relative_intensity": null, "raman_active": true, "kinetic_energy": "W 92%"}, {"frequency_cm-1": -72, "symmetry": "B2u (∥ b)", "relative_intensity": 0, "raman_active": false, "kinetic_energy": "W 80%, O 15%"}, {"frequency_cm-1": -64, "symmetry": "B3g", "relative_intensity": null, "raman_active": true, "kinetic_energy": "W 85%, O 15%"}, {"frequency_cm-1": 34, "symmetry": "B3g", "relative_intensity": null, "raman_active": true, "kinetic_energy": "W 74%, O 26%"}, {"frequency_cm-1": 40, "symmetry": "B2g", "relative_intensity": null, "raman_active": true, "kinetic_energy": "W 75%, O 25%"}, {"frequency_cm-1": 41, "symmetry": "B3u (∥ a)", "relative_intensity": 0, "raman_active": false, "kinetic_energy": "W 69%, O 26%"}, {"frequency_cm-1": 62, "symmetry": "B3g", "relative_intensity": null, "raman_active": true, "kinetic_energy": "W 82%, O 18%"}, {"frequency_cm-1": 62, "symmetry": "B2u (∥ b)", "relative_intensity": 0, "raman_active": false, "kinetic_energy": "W 70%, O 22%"}, {"frequency_cm-1": 63, "symmetry": "B2g", "relative_intensity": null, "raman_active": true, "kinetic_energy": "W 67%, O 33%"}, {"frequency_cm-1": 89, "symmetry": "B2u (∥ b)", "relative_intensity": 0, "raman_active": false, "kinetic_energy": "O 55%, W 41%"}, {"frequency_cm-1": 96, "symmetry": "Ag", "relative_intensity": null, "raman_active": true, "kinetic_energy": "W 78%, O 22%"}, {"frequency_cm-1": 99, "symmetry": "B1u (∥ c)", "relative_intensity": 0, "raman_active": false, "kinetic_energy": "W 71%, O 23%"}, {"frequency_cm-1": 134, "symmetry": "B2u (∥ b)", "relative_intensity": 0, "raman_active": false, "kinetic_energy": "O 66%, W 34%"}, {"frequency_cm-1": 136, "symmetry": "B3g", "relative_intensity": null, "raman_active": true, "kinetic_energy": "O 83%, W 17%"}, {"frequency_cm-1": 144, "symmetry": "B2u (∥ b)", "relative_intensity": 0, "raman_active": false, "kinetic_energy": "O 49%, W 35%, Mo 16%"}, {"frequency_cm-1": 145, "symmetry": "B3u (∥ a)", "relative_intensity": 0, "raman_active": false, "kinetic_energy": "O 69%, Mo 24%"}, {"frequency_cm-1": 145, "symmetry": "Ag", "relative_intensity": null, "raman_active": true, "kinetic_energy": "W 74%, O 26%"}, {"frequency_cm-1": 148, "symmetry": "Au", "relative_intensity": null, "raman_active": false, "kinetic_energy": "O 80%, W 20%"}, {"frequency_cm-1": 149, "symmetry": "B3u (∥ a)", "relative_intensity": 0, "raman_active": false, "kinetic_energy": "O 76%, W 18%"}, {"frequency_cm-1": 150, "symmetry": "B3g", "relative_intensity": null, "raman_active": true, "kinetic_energy": "W 65%, O 35%"}, {"frequency_cm-1": 151, "symmetry": "B2g", "relative_intensity": null, "raman_active": true, "kinetic_energy": "O 78%, W 22%"}, {"frequency_cm-1": 156, "symmetry": "B3u (∥ a)", "relative_intensity": 0, "raman_active": false, "kinetic_energy": "O 73%, W 24%"}, {"frequency_cm-1": 180, "symmetry": "Au", "relative_intensity": null, "raman_active": false, "kinetic_energy": "O 88%"}, {"frequency_cm-1": 180, "symmetry": "B3g", "relative_intensity": null, "raman_active": true, "kinetic_energy": "O 57%, W 43%"}, {"frequency_cm-1": 181, "symmetry": "B1g", "relative_intensity": null, "raman_active": true, "kinetic_energy": "O 88%"}, {"frequency_cm-1": 183, "symmetry": "B2u (∥ b)", "relative_intensity": 0, "raman_active": false, "kinetic_energy": "O 54%, W 43%"}, {"frequency_cm-1": 184, "symmetry": "B1u (∥ c)", "relative_intensity": 0, "raman_active": false, "kinetic_energy": "W 61%, O 39%"}, {"frequency_cm-1": 184, "symmetry": "Ag", "relative_intensity": null, "raman_active": true, "kinetic_energy": "W 59%, O 41%"}, {"frequency_cm-1": 185, "symmetry": "B1u (∥ c)", "relative_intensity": 0, "raman_active": false, "kinetic_energy": "W 52%, O 48%"}, {"frequency_cm-1": 190, "symmetry": "B2u (∥ b)", "relative_intensity": 0, "raman_active": false, "kinetic_energy": "O 56%, W 27%, Mo 17%"}, {"frequency_cm-1": 199, "symmetry": "B1u (∥ c)", "relative_intensity": 0, "raman_active": false, "kinetic_energy": "O 51%, W 35%"}, {"frequency_cm-1": 217, "symmetry": "Ag", "relative_intensity": null, "raman_active": true, "kinetic_energy": "W 51%, O 49%"}, {"frequency_cm-1": 218, "symmetry": "B1g", "relative_intensity": null, "raman_active": true, "kinetic_energy": "O 92%"}, {"frequency_cm-1": 225, "symmetry": "Ag", "relative_intensity": null, "raman_active": true, "kinetic_energy": "O 54%, W 46%"}, {"frequency_cm-1": 229, "symmetry": "B1u (∥ c)", "relative_intensity": 0, "raman_active": false, "kinetic_energy": "O 56%, W 42%"}, {"frequency_cm-1": 237, "symmetry": "B1u (∥ c)", "relative_intensity": 0, "raman_active": false, "kinetic_energy": "O 67%, W 21%"}, {"frequency_cm-1": 262, "symmetry": "B3g", "relative_intensity": null, "raman_active": true, "kinetic_energy": "O 95%"}, {"frequency_cm-1": 279, "symmetry": "B2g", "relative_intensity": null, "raman_active": true, "kinetic_energy": "O 100%"}, {"frequency_cm-1": 287, "symmetry": "B2u (∥ b)", "relative_intensity": 0, "raman_active": false, "kinetic_energy": "O 95%"}, {"frequency_cm-1": 294, "symmetry": "Ag", "relative_intensity": null, "raman_active": true, "kinetic_energy": "O 96%"}, {"frequency_cm-1": 295, "symmetry": "B1u (∥ c)", "relative_intensity": 0, "raman_active": false, "kinetic_energy": "O 96%"}, {"frequency_cm-1": 295, "symmetry": "B2u (∥ b)", "relative_intensity": 0, "raman_active": false, "kinetic_energy": "O 99%"}, {"frequency_cm-1": 295, "symmetry": "Au", "relative_intensity": null, "raman_active": false, "kinetic_energy": "O 100%"}, {"frequency_cm-1": 296, "symmetry": "B3g", "relative_intensity": null, "raman_active": true, "kinetic_energy": "O 99%"}, {"frequency_cm-1": 299, "symmetry": "B1u (∥ c)", "relative_intensity": 1, "raman_active": false, "kinetic_energy": "O 99%"}, {"frequency_cm-1": 299, "symmetry": "B2u (∥ b)", "relative_intensity": 0, "raman_active": false, "kinetic_energy": "O 99%"}, {"frequency_cm-1": 300, "symmetry": "Ag", "relative_intensity": null, "raman_active": true, "kinetic_energy": "O 97%"}, {"frequency_cm-1": 308, "symmetry": "B3g", "relative_intensity": null, "raman_active": true, "kinetic_energy": "O 78%, W 22%"}, {"frequency_cm-1": 310, "symmetry": "B2g", "relative_intensity": null, "raman_active": true, "kinetic_energy": "O 100%"}, {"frequency_cm-1": 310, "symmetry": "B3u (∥ a)", "relative_intensity": 0, "raman_active": false, "kinetic_energy": "O 99%"}, {"frequency_cm-1": 314, "symmetry": "B1u (∥ c)", "relative_intensity": 0, "raman_active": false, "kinetic_energy": "O 88%"}, {"frequency_cm-1": 317, "symmetry": "B1g", "relative_intensity": null, "raman_active": true, "kinetic_energy": "O 100%"}, {"frequency_cm-1": 318, "symmetry": "Au", "relative_intensity": null, "raman_active": false, "kinetic_energy": "O 100%"}, {"frequency_cm-1": 327, "symmetry": "Ag", "relative_intensity": null, "raman_active": true, "kinetic_energy": "O 92%"}, {"frequency_cm-1": 329, "symmetry": "B3g", "relative_intensity": null, "raman_active": true, "kinetic_energy": "O 93%"}, {"frequency_cm-1": 329, "symmetry": "B1u (∥ c)", "relative_intensity": 0, "raman_active": false, "kinetic_energy": "O 95%"}, {"frequency_cm-1": 330, "symmetry": "B2u (∥ b)", "relative_intensity": 0, "raman_active": false, "kinetic_energy": "O 93%"}, {"frequency_cm-1": 333, "symmetry": "B1g", "relative_intensity": null, "raman_active": true, "kinetic_energy": "O 100%"}, {"frequency_cm-1": 333, "symmetry": "B2g", "relative_intensity": null, "raman_active": true, "kinetic_energy": "O 100%"}, {"frequency_cm-1": 336, "symmetry": "B3u (∥ a)", "relative_intensity": 0, "raman_active": false, "kinetic_energy": "O 100%"}, {"frequency_cm-1": 337, "symmetry": "B2g", "relative_intensity": null, "raman_active": true, "kinetic_energy": "O 100%"}, {"frequency_cm-1": 337, "symmetry": "B3u (∥ a)", "relative_intensity": 0, "raman_active": false, "kinetic_energy": "O 100%"}, {"frequency_cm-1": 340, "symmetry": "B3g", "relative_intensity": null, "raman_active": true, "kinetic_energy": "O 100%"}, {"frequency_cm-1": 341, "symmetry": "Ag", "relative_intensity": null, "raman_active": true, "kinetic_energy": "O 100%"}, {"frequency_cm-1": 342, "symmetry": "B2g", "relative_intensity": null, "raman_active": true, "kinetic_energy": "O 100%"}, {"frequency_cm-1": 351, "symmetry": "Ag", "relative_intensity": null, "raman_active": true, "kinetic_energy": "O 80%, W 20%"}, {"frequency_cm-1": 353, "symmetry": "B1u (∥ c)", "relative_intensity": 0, "raman_active": false, "kinetic_energy": "O 79%, W 21%"}, {"frequency_cm-1": 360, "symmetry": "B1u (∥ c)", "relative_intensity": 0, "raman_active": false, "kinetic_energy": "O 68%, W 28%"}, {"frequency_cm-1": 365, "symmetry": "Ag", "relative_intensity": null, "raman_active": true, "kinetic_energy": "O 60%, W 40%"}, {"frequency_cm-1": 371, "symmetry": "Ag", "relative_intensity": null, "raman_active": true, "kinetic_energy": "O 54%, W 46%"}, {"frequency_cm-1": 374, "symmetry": "B1u (∥ c)", "relative_intensity": 0, "raman_active": false, "kinetic_energy": "O 50%, W 50%"}, {"frequency_cm-1": 392, "symmetry": "B2u (∥ b)", "relative_intensity": 0, "raman_active": false, "kinetic_energy": "O 80%, W 19%"}, {"frequency_cm-1": 393, "symmetry": "B1u (∥ c)", "relative_intensity": 2, "raman_active": false, "kinetic_energy": "O 56%, W 23%, Mo 21%"}, {"frequency_cm-1": 403, "symmetry": "B3g", "relative_intensity": null, "raman_active": true, "kinetic_energy": "O 67%, W 33%"}, {"frequency_cm-1": 406, "symmetry": "B1u (∥ c)", "relative_intensity": 2, "raman_active": false, "kinetic_energy": "O 87%"}, {"frequency_cm-1": 408, "symmetry": "B2u (∥ b)", "relative_intensity": 4, "raman_active": false, "kinetic_energy": "O 63%, W 35%"}, {"frequency_cm-1": 416, "symmetry": "B1u (∥ c)", "relative_intensity": 4, "raman_active": false, "kinetic_energy": "O 70%, W 20%"}, {"frequency_cm-1": 419, "symmetry": "Ag", "relative_intensity": null, "raman_active": true, "kinetic_energy": "O 97%"}, {"frequency_cm-1": 422, "symmetry": "B1u (∥ c)", "relative_intensity": 1, "raman_active": false, "kinetic_energy": "O 78%"}, {"frequency_cm-1": 426, "symmetry": "B2u (∥ b)", "relative_intensity": 7, "raman_active": false, "kinetic_energy": "O 55%, Mo 27%, W 18%"}, {"frequency_cm-1": 434, "symmetry": "Ag", "relative_intensity": null, "raman_active": true, "kinetic_energy": "O 94%"}, {"frequency_cm-1": 461, "symmetry": "B3u (∥ a)", "relative_intensity": 0, "raman_active": false, "kinetic_energy": "O 97%", "motion": "stretches Mo–O"}, {"frequency_cm-1": 469, "symmetry": "B1u (∥ c)", "relative_intensity": 0, "raman_active": false, "kinetic_energy": "O 92%"}, {"frequency_cm-1": 470, "symmetry": "Ag", "relative_intensity": null, "raman_active": true, "kinetic_energy": "O 79%, W 21%"}, {"frequency_cm-1": 470, "symmetry": "B1u (∥ c)", "relative_intensity": 0, "raman_active": false, "kinetic_energy": "O 86%"}, {"frequency_cm-1": 483, "symmetry": "Ag", "relative_intensity": null, "raman_active": true, "kinetic_energy": "O 80%, W 20%"}, {"frequency_cm-1": 489, "symmetry": "Ag", "relative_intensity": null, "raman_active": true, "kinetic_energy": "O 92%"}, {"frequency_cm-1": 491, "symmetry": "B1u (∥ c)", "relative_intensity": 0, "raman_active": false, "kinetic_energy": "O 94%"}, {"frequency_cm-1": 495, "symmetry": "Ag", "relative_intensity": null, "raman_active": true, "kinetic_energy": "O 100%"}, {"frequency_cm-1": 507, "symmetry": "Au", "relative_intensity": null, "raman_active": false, "kinetic_energy": "O 100%", "motion": "stretches W–O"}, {"frequency_cm-1": 508, "symmetry": "B1g", "relative_intensity": null, "raman_active": true, "kinetic_energy": "O 100%", "motion": "stretches W–O"}, {"frequency_cm-1": 508, "symmetry": "Au", "relative_intensity": null, "raman_active": false, "kinetic_energy": "O 100%", "motion": "stretches W–O"}, {"frequency_cm-1": 509, "symmetry": "B1g", "relative_intensity": null, "raman_active": true, "kinetic_energy": "O 100%", "motion": "stretches W–O"}, {"frequency_cm-1": 512, "symmetry": "B3u (∥ a)", "relative_intensity": 0, "raman_active": false, "kinetic_energy": "O 100%", "motion": "stretches W–O"}, {"frequency_cm-1": 521, "symmetry": "B2g", "relative_intensity": null, "raman_active": true, "kinetic_energy": "O 100%", "motion": "stretches W–O"}, {"frequency_cm-1": 533, "symmetry": "B3u (∥ a)", "relative_intensity": 0, "raman_active": false, "kinetic_energy": "O 100%", "motion": "stretches W–O"}, {"frequency_cm-1": 540, "symmetry": "B3g", "relative_intensity": null, "raman_active": true, "kinetic_energy": "O 100%", "motion": "stretches W–O"}, {"frequency_cm-1": 549, "symmetry": "B2u (∥ b)", "relative_intensity": 2, "raman_active": false, "kinetic_energy": "O 98%", "motion": "stretches W–O"}, {"frequency_cm-1": 550, "symmetry": "B3g", "relative_intensity": null, "raman_active": true, "kinetic_energy": "O 99%", "motion": "stretches W–O"}, {"frequency_cm-1": 552, "symmetry": "B2u (∥ b)", "relative_intensity": 1, "raman_active": false, "kinetic_energy": "O 99%", "motion": "stretches W–O"}, {"frequency_cm-1": 556, "symmetry": "B1u (∥ c)", "relative_intensity": 30, "raman_active": false, "kinetic_energy": "O 97%", "motion": "stretches W–O"}, {"frequency_cm-1": 556, "symmetry": "B2g", "relative_intensity": null, "raman_active": true, "kinetic_energy": "O 100%", "motion": "stretches W–O"}, {"frequency_cm-1": 561, "symmetry": "B2u (∥ b)", "relative_intensity": 26, "raman_active": false, "kinetic_energy": "O 96%", "motion": "stretches W–O"}, {"frequency_cm-1": 563, "symmetry": "B3u (∥ a)", "relative_intensity": 4, "raman_active": false, "kinetic_energy": "O 100%", "motion": "stretches W–O"}, {"frequency_cm-1": 567, "symmetry": "B2g", "relative_intensity": null, "raman_active": true, "kinetic_energy": "O 100%", "motion": "stretches W–O"}, {"frequency_cm-1": 572, "symmetry": "B3u (∥ a)", "relative_intensity": 41, "raman_active": false, "kinetic_energy": "O 100%", "motion": "stretches W–O"}, {"frequency_cm-1": 574, "symmetry": "B3g", "relative_intensity": null, "raman_active": true, "kinetic_energy": "O 100%", "motion": "stretches W–O"}, {"frequency_cm-1": 579, "symmetry": "B2u (∥ b)", "relative_intensity": 0, "raman_active": false, "kinetic_energy": "O 100%", "motion": "stretches W–O"}, {"frequency_cm-1": 611, "symmetry": "B3g", "relative_intensity": null, "raman_active": true, "kinetic_energy": "O 100%", "motion": "stretches W–O"}, {"frequency_cm-1": 649, "symmetry": "B2u (∥ b)", "relative_intensity": 0, "raman_active": false, "kinetic_energy": "O 100%", "motion": "stretches W–O"}, {"frequency_cm-1": 657, "symmetry": "B3g", "relative_intensity": null, "raman_active": true, "kinetic_energy": "O 100%", "motion": "stretches W–O"}, {"frequency_cm-1": 668, "symmetry": "B2u (∥ b)", "relative_intensity": 0, "raman_active": false, "kinetic_energy": "O 100%", "motion": "stretches W–O"}, {"frequency_cm-1": 673, "symmetry": "B3g", "relative_intensity": null, "raman_active": true, "kinetic_energy": "O 100%", "motion": "stretches W–O"}, {"frequency_cm-1": 904, "symmetry": "B1u (∥ c)", "relative_intensity": 0, "raman_active": false, "kinetic_energy": "O 92%", "motion": "stretches W–O"}, {"frequency_cm-1": 908, "symmetry": "Ag", "relative_intensity": null, "raman_active": true, "kinetic_energy": "O 93%", "motion": "stretches W–O"}, {"frequency_cm-1": 928, "symmetry": "B1u (∥ c)", "relative_intensity": 0, "raman_active": false, "kinetic_energy": "O 96%", "motion": "stretches W–O"}, {"frequency_cm-1": 945, "symmetry": "Ag", "relative_intensity": null, "raman_active": true, "kinetic_energy": "O 98%", "motion": "stretches W–O and Mo–O"}, {"frequency_cm-1": 972, "symmetry": "Ag", "relative_intensity": null, "raman_active": true, "kinetic_energy": "O 98%", "motion": "stretches W–O"}, {"frequency_cm-1": 979, "symmetry": "B1u (∥ c)", "relative_intensity": 0, "raman_active": false, "kinetic_energy": "O 99%", "motion": "stretches W–O"}, {"frequency_cm-1": 983, "symmetry": "B3g", "relative_intensity": null, "raman_active": true, "kinetic_energy": "O 100%", "motion": "stretches W–O"}, {"frequency_cm-1": 985, "symmetry": "B2u (∥ b)", "relative_intensity": 0, "raman_active": false, "kinetic_energy": "O 99%", "motion": "stretches W–O"}, {"frequency_cm-1": 985, "symmetry": "Ag", "relative_intensity": null, "raman_active": true, "kinetic_energy": "O 100%", "motion": "stretches W–O"}, {"frequency_cm-1": 987, "symmetry": "B2u (∥ b)", "relative_intensity": 0, "raman_active": false, "kinetic_energy": "O 99%", "motion": "stretches W–O"}, {"frequency_cm-1": 987, "symmetry": "B3g", "relative_intensity": null, "raman_active": true, "kinetic_energy": "O 100%", "motion": "stretches W–O"}]}}, "structure": {"cell": {"a": 3.796, "b": 7.382, "c": 25.565}, "sites": [["W", "1a", 0, 0, 0], ["W", "2r", 0, 0.5, 0.2501], ["W", "4u", 0, 0.2501, 0.3751], ["W", "4u", 0, 0.25, 0.125], ["Mo", "1c", 0, 0, 0.5], ["O", "1b", 0.5, 0, 0], ["O", "1d", 0.5, 0, 0.5], ["O", "2q", 0, 0, 0.1429], ["O", "2q", 0, 0, 0.3572], ["O", "2r", 0, 0.5, 0.1071], ["O", "2r", 0, 0.5, 0.3931], ["O", "2t", 0.5, 0.5, 0.2501], ["O", "4u", 0, 0.1779, 0.4464], ["O", "4u", 0, 0.1787, 0.0536], ["O", "4u", 0, 0.3214, 0.1965], ["O", "4u", 0, 0.3212, 0.3036], ["O", "4v", 0.5, 0.2501, 0.3752], ["O", "4v", 0.5, 0.25, 0.125]], "relaxed_in": "r²SCAN", "starting_structure": "a calculated one from the Materials Project"}, "ground_state": {"method": "r²SCAN", "program": "dft", "energy_above_hull_meV_per_atom": 53, "magnetic_order": "none"}, "notes_on_the_results": {"notes": ["The mode at 266i cm⁻¹ would give the strongest line if its frequency were real. The second strongest line, at 256i cm⁻¹, is 93% as strong as the strongest, so a small error could make them change places. No line or strength counts as a value, since the structure is unstable.", "The Born charges, as means over directions and each element's atoms, are 12.03 for W, 12.24 for Mo and −4.02 for O. A line's dipole needn't follow from the mean Born charges, since their principal values run from 8.33 to 15.05 for W, from 8.46 to 14.85 for Mo and from −10.88 to −1.13 for O.", "An imaginary frequency means that in r²SCAN the crystal would distort along that vibration. Moving the atoms along the vibration at 404i cm⁻¹ would lower the space group to Pmm2.", "The remaining notes are on the crystal's structure and ground state.", "At its size, the gap in r²SCAN is typically 20 to 40% too narrow, by our tests, and can be under half the real one."]}, "run_times": {"this_property": ["r²SCAN DFPT Γ-point phonons, permittivity and Born charges with their ground state (48 atoms, 24 k-points, 100-point k-mesh for the density and further k-points of its own for the field's response): 24 s on one H100 GPU."]}}